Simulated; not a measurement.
{"formula": "La(CO3)(OH)", "space_group": "P2_12_12_1", "property": "spin–orbit splittings at the band edges", "method": {"name": "r²SCAN with spin–orbit coupling", "program": "dft", "known_error": "In our tests on 11 semiconductors with no atom heavier than tellurium, r²SCAN's split-off energies were typically 5% under the measured ones (in Carrier and Wei, arXiv:cond-mat/0403409), while its gaps are usually too narrow, and its spin splittings have had only one test against measurement (Sakano et al., arXiv:1205.3005)."}, "notes": ["The bands, and so the gap, were made self-consistent with spin–orbit coupling, with no atom moved.", "Coordinates of k are in the reciprocal axes of the conventional cell.", "The remaining notes are on the crystal's structure and ground state.", "The gap in r²SCAN is typically 20 to 30% too narrow, by our tests."], "values": {"r²SCAN_gap_without_the_coupling_eV": 5.53, "r²SCAN_gap_with_the_coupling_eV": 5.52, "valence_top_at": "near k = (0.04, 0, 0)", "conduction_bottom_at": "near k = (0.04, 0, 0)", "valence_spin_splitting_meV": 10, "conduction_spin_splitting_meV": 0, "conduction_spin_splitting_coefficient_α_eV_Å": "under 0.05"}, "structure": {"cell": {"a": 5.058, "b": 7.43, "c": 8.552}, "sites": [["La", "4a", -0.0001, 0.1047, 0.3311], ["H", "4a", 0.1351, 0.2529, 0.0246], ["C", "4a", 0.0022, 0.0542, 0.6813], ["O", "4a", -0.0003, 0.2888, 0.0992], ["O", "4a", 0.0006, 0.4571, 0.6953], ["O", "4a", 0.2157, 0.5988, 0.8856], ["O", "4a", 0.225, 0.0997, 0.6196]], "relaxed_in": "r²SCAN", "starting_structure": "a guess, made by putting other elements into another crystal's structure, and relaxing or resizing it with learned potentials"}, "ground_state": {"method": "r²SCAN", "program": "dft", "energy_above_hull_meV_per_atom": 0, "magnetic_order": "none"}, "notes_on_the_results": {"notes": ["Without the coupling, neither edge is a threefold level that lies clear of the other bands, so no split-off energy is given.", "Spins at the valence edge: the band's two branches lie 9.8 meV apart. The edge lies 0.052 Å⁻¹ from Γ, where time reversal makes them meet, and 11 meV higher than the band there. That is more than the splitting, so the edge has been moved by something else, and no linear coefficient describes it. Close to Γ the band's branches part by 2αk, with α of 0.31 eV Å along [1 0 0] and next to nothing across it, which doesn't count as the edge's.", "Spins at the conduction edge: the band's two branches lie within 1 meV of each other. Near Γ they have no splitting that is linear in k, or one with a coefficient under 0.05 eV Å. The fit gives about 0.010, which is too small to be resolved here."]}, "run_times": {"this_property": ["r²SCAN+SOC single point with band energies (28 atoms, 45 k-points, with a search for the band edges over many further k-points): 65 s on 16 vCPUs (AMD EPYC)."]}}